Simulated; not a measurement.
{"formula": "KEuSiS4", "space_group": "P2_1", "property": "the band gap in LAK, TASK, mTASK or HLE17, semilocal stand-ins for a hybrid", "method": {"name": "a meta-GGA made for gaps, starting from the crystal as relaxed in r²SCAN", "program": "VASP 6.6.1", "settings": {"functional": "TASK"}, "run_in": "TASK", "in_general": "Each meta-GGA is self-consistent on the ground state's structure and magnetic order, without spin–orbit coupling. In our tests against measured gaps, mean errors for s–p semiconductors and wide-gap insulators were: TASK +0.1 and −0.5 eV, mTASK +0.4 and +0.5, LAK −0.2 and −2.4, HLE17 −0.3 and −1.7, and r²SCAN −0.6 and −2.5. All were low for oxides with empty d shells, and TASK averaged −0.7 in oxides and fluorides. VASP gives the levels, and our own scripts find the band edges. Any check in GPAW calls Libxc through a wrapper of our own for LAK and HLE17, and makes some of its PAW files afresh.", "caveats": ["In an insulator, potentials of this kind put the f levels of Eu too near the Fermi level. So a real gap that involves them usually comes out too small, and is often missing where the shell holds electrons.", "The ground state's runs didn't search the filling of the open d or f shell, so a state of lower energy, perhaps with a gap, may have been missed."]}, "notes": ["In an insulator, potentials of this kind put the f levels of Eu too near the Fermi level. So a real gap that involves them usually comes out too small, and is often missing where the shell holds electrons."], "values": {"band_gap_in_TASK_in_eV": 0, "excess_of_the_least_direct_gap_over_the_band_gap_in_TASK_in_eV": null}, "structure": {"cell": {"a": 6.569, "b": 6.721, "c": 8.583, "beta": 107.27}, "sites": [["K", "2a", 0.2308, 0, 0.4341], ["Eu", "2a", 0.2665, 0.0304, 0.9449], ["Si", "2a", 0.2822, 0.482, 0.1807], ["S", "2a", 0.0856, 0.4328, 0.9378], ["S", "2a", 0.0894, 0.4787, 0.3373], ["S", "2a", 0.4833, 0.7539, 0.772], ["S", "2a", 0.4654, 0.7469, 0.2064]], "relaxed_in": "r²SCAN", "starting_structure": "a measured one from the Crystallography Open Database"}, "notes_on_the_results": {"notes": ["Band gap in TASK, by VASP, on the structure and in the magnetic order that r²SCAN gave: none, as the valence and conduction bands overlap, by at least 0.04 eV. It is a half-metal, with a gap of 5.04 eV in the minority spin. It keeps the ground state's symmetry and order of moments, so a gapped state with the orbitals or the charges ordered otherwise would be missed.", "Band gap in r²SCAN itself, by our DFT code in the ground state: 0.06 eV, indirect, from Γ to a point near k = (0, 0.29, 0.5). Here k is in the reciprocal axes of the conventional cell.", "Moments within atomic spheres in TASK: Eu 6.45 μB (r²SCAN has 6.35)."]}, "run_times": {"this_calculation": ["VASP, TASK ground state and band-edge search, including its r²SCAN start (14 atoms, 72 k-points, spin-polarised): 71 min on 16 vCPUs (AMD EPYC)."]}}